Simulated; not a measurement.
{"formula": "ZrRhPd", "space_group": "Cmmm", "property": "optical response and colour of a metal", "method": {"name": "r²SCAN", "program": "dft", "known_error": "In our tests on 21 metals, its reflectance near 633 nm missed the measured one by 4 percentage points in the median, but by 19 to 28 in copper, TiN and AuAl₂, and in an earlier test by 38 in VN."}, "notes": ["The spectrum is that of independent particles, without local fields or spin–orbit coupling. The free electrons' damping isn't calculated, but taken as 0.1 eV. The transitions between bands are smeared by 0.1 eV, and their lifetimes, which would smooth peaks and dips, are left out.", "A reflectance is a flat surface's at normal incidence, and the colour is that of its mirror reflection in daylight. They and ε are means over polarisations. The film is free-standing and has that mean ε, and the sunlight is AM1.5G. The sphere is far smaller than the wavelength, and a value for a range is a mean over photon energy.", "The lowest plasmon is taken as the first energy at which ε₁ rises through zero with an ε₂ under 2, or under 5 if that zero is sharp. The strongest peak of energy loss can lie far higher. Over 8 eV ε₁ often grazes zero, so the plasmon can be many eV wide, and another zero could have counted. Its energy hasn't been tested against measurement."], "structure": {"cell": {"a": 4.01, "b": 12.913, "c": 3.782}, "sites": [["Zr", "4i", 0, 0.3449, 0], ["Rh", "4j", 0, 0.1665, 0.5], ["Pd", "2a", 0, 0, 0], ["Pd", "2c", 0.5, 0, 0.5]], "relaxed_in": "r²SCAN", "starting_structure": "a calculated one from the Alexandria database"}, "values": {"unscreened_plasma_energy_of_free_electrons_eV": 3.85, "least_unscreened_plasma_energy_over_polarisations_eV": 3.34, "polarisation_of_plasmon_and_onset": "along c", "lowest_plasmon_eV": 10.2, "interband_onset_eV": null, "reflectance_percent": {"450 nm": 55, "550 nm": 53, "633 nm": 54, "650 nm": 54}, "permittivity_at_633_nm": {"ε1": 11, "ε2": 26}, "interband_ε2": {"0.5 eV": 23, "0.75 eV": 18, "1 eV": 23, "1.25 eV": 32, "1.5 eV": 30, "2 eV": 26, "3 eV": 24, "5 eV": 11}, "colour_CIELAB": {"L*": 78, "a*": 1, "b*": -1, "C*": 1}, "sunlight_absorbed_by_an_opaque_piece_percent": 45, "daylight_through_a_10_nm_film_percent": 16, "width_of_hyperbolic_range_eV": 0.0, "absorption_of_a_small_sphere_in_water_um2_per_um3": {"400 to 700 nm": 8.8, "700 to 1350 nm": 3.3}, "mean_interband_ε2_from_800_to_2500_nm": 25}, "ground_state": {"method": "r²SCAN", "program": "dft", "energy_above_hull_meV_per_atom": 27, "magnetic_order": "none"}, "notes_on_the_results": {"notes": ["The free electrons' plasma energy is 3.85 eV (4.1 along a, 3.3 along b and 4.1 along c). The plasmon is given for light polarised along c, where the crystal conducts best. That polarisation's ε₁ first rises through zero at 0.66 eV, but with an ε₂ of 24 that is too damped to count as a plasmon. The lowest zero that is sharp, or has little loss, is the plasmon at 10.20 eV.", "Up to 8 eV, the mean ε₂ of the transitions between bands has a local peak of 33 at 1.3 eV. For light polarised along c, the ε₂ of the transitions between bands is already over 1 at 0.3 eV, the lowest energy that is looked at, so no onset is given. A clear window, in which it stays under 1 just above the plasmon, is looked for only where the plasmon lies under 5 eV.", "At 633 nm, depending on the polarisation, it reflects 55% along a, 55% along b and 51% along c, a contrast of 4 points.", "The absorption of a small sphere of it in water has no strong, clear peak between 0.5 and 5 eV, but rises to 45 μm² per μm³ by 5 eV. The sphere's plasmon needs ε₁ near −3.5 and a small ε₂.", "From 2.52 eV to 3.78 eV, ε₁ is negative for one polarisation and positive for another, and that is the widest of several such stretches. But to count as hyperbolic it has to be larger in size than ε₂ in both, and no such range is 0.05 eV wide. Within that stretch it comes nearest at 3.45 eV, where ε is −5.9 + 27i along a, −1.5 + 18i along b and 5.5 + 25i along c."]}, "run_times": {"this_property": ["r²SCAN single point with independent-particle optics (6 atoms, 648 k-points, 108 bands, k·p interpolation between the k-points): 92 s on 4 vCPUs (AMD EPYC)."]}}